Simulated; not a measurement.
{"formula": "La2Te3", "space_group": "Pnma", "property": "electric field gradients and quadrupole couplings", "method": {"name": "r²SCAN+rVV10", "program": "dft", "known_error": "In our tests on 74 crystals, 83 quadrupole couplings of various elements lay typically 10% from the measured ones, and within 25% four times in five, though small ones can be far off."}, "notes": ["The gradients are for atoms at rest. Vzz is the tensor's principal value of largest size. A coupling is the size of eQVzz/h, for the isotope's tabulated quadrupole moment Q (Stone, IAEA, INDC(NDS)-0833, 2021). A site's number counts its element's sites in the structure's order.", "Spin–orbit coupling is left out, which can move the gradients at and beside Te. In our tests it moved some heavy elements' by next to nothing, and Bi's in Bi₂Se₃ by over half.", "The remaining notes are on the crystal's structure and ground state.", "The ground state's band edges weren't searched for again with spin–orbit coupling, so its gap with that may be too wide. The ground state's two gaps alone don't show whether spin–orbit coupling has inverted the bands.", "With spin–orbit coupling a gap in r²SCAN+rVV10 is usually too narrow, unless the bands are inverted, so it needn't be nearer the real one than the gap without."], "caution": "The crystal's structure or ground state is in some doubt; see the notes after the results.", "values": {"sites": {"La1": {"Vzz_1e21_V_per_m2": 4.32, "asymmetry": 0.34, "Vzz_axis": "along b", "isotope": "139La", "quadrupole_coupling_size_MHz": 21.5, "highest_NQR_line_MHz": 4.55}, "La2": {"Vzz_1e21_V_per_m2": -3.18, "asymmetry": 0.46, "Vzz_axis": "along b", "isotope": "139La", "quadrupole_coupling_size_MHz": 15.8, "highest_NQR_line_MHz": 3.32}, "Te1": {"Vzz_1e21_V_per_m2": -6.36, "asymmetry": 0.49}, "Te2": {"Vzz_1e21_V_per_m2": 7.04, "asymmetry": 0.2}, "Te3": {"Vzz_1e21_V_per_m2": -5.42, "asymmetry": 0.26}}}, "structure": {"cell": {"a": 12.474, "b": 4.524, "c": 12.114}, "sites": [["La", "4c", 0.0126, 0.25, 0.1867], ["La", "4c", 0.1942, 0.25, 0.5023], ["Te", "4c", 0.1211, 0.25, 0.9431], ["Te", "4c", 0.2724, 0.25, 0.2017], ["Te", "4c", 0.4543, 0.25, 0.8753]], "relaxed_in": "r²SCAN+rVV10", "starting_structure": "a calculated one from the Alexandria database"}, "ground_state": {"method": "r²SCAN+rVV10", "program": "dft", "energy_above_hull_meV_per_atom": 0, "magnetic_order": "none"}, "notes_on_the_results": {"notes": ["The remaining notes are on the crystal's structure and ground state.", "Learned potentials relaxed some other structures of this formula and put them higher, and DFT didn't calculate them, so one may still be lower.", "In r²SCAN+rVV10, a gap as narrow as this crystal's is often half the real one, or less."]}, "run_times": {"this_property": ["r²SCAN+rVV10 single point with electric field gradients (20 atoms, 72 k-points): 21 s on 16 vCPUs (AMD EPYC)."]}}